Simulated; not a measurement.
{"film": "amorphous In–Zn oxide (In:Zn = 1:2)", "defect": "one H in an oxygen vacancy", "method": "Plane-wave PAW DFT in VASP 6.6.1, with the potentials In_d, Ga_d_GW, Zn, O and H, at 450 eV, in a periodic amorphous cell of about 72 metal atoms, made self-consistent at the one k-point (¼, ¼, ¼). Each run begins with a rough one in PBEsol, which in a charged cell gives a BRMIX warning, as it starts from neutral atoms. Every run is a single point at a structure that r²SCAN relaxed in our DFT code, in a cell that a learned potential had quenched. A defect's structure is a minimum from a search about one site. It needn't be the lowest there, nor its charge the stable one. The cell has one defect for about 100 O, and a uniform background cancels any charge. Its O are matched to the perfect film's by the least movement, which also names any vacant site, and a distance from the defect is from the nearest of that site and its H. r²SCAN and LAK are meta-GGAs, and HSE06 is a screened hybrid. A shift is a core electron's binding energy, as XPS sees it, less its element's mean in the perfect cell. An initial-state shift has no hole, and is that of the depth of r²SCAN's 1s level, for the metals too. A shift with the hole comes from the cost in total energy of taking an electron from one atom's O 1s, In 3d, Ga 2p or Zn 2p shell and out of the cell, while the valence electrons relax, without spin, and the atoms and the other core electrons are held. That cost less the 1s level's depth is set against its mean over eight O, or two atoms of that metal, drawn at random from the perfect cell, and the difference is added to the initial-state shift. A defect's cell is aligned with the perfect one on the levels of the half of the atoms that lie furthest from the defect. The atoms described are any hydroxyl's O, the nearest metal to any H on metal and, where electrons are trapped, the nearby metal or pair of metals whose spheres gain most s electrons in r²SCAN. Beside an H, those must also match the metals that hold the electrons in our DFT code. If that leaves no O or no metal, the most changed one is added, which is that within 4 Å whose 1s level the defect moves most, up or down. In, Ga and Zn count as bonded to O within 2.65, 2.35 and 2.5 Å, and to H within 2.45, 2.2 and 2.25, and H to O within 1.3.", "film's_making": "The film is modelled by 7 cubic, periodic and stoichiometric cells of 156 atoms, with no surface and no hydrogen of their own. A learned potential cooled each from a melt, at 10 K/ps from 1,900 to 700 K, at no pressure. 1 more of this film's cells was dropped for beginning to crystallise. r²SCAN relaxed the cells to zero pressure, though a cube keeps a shear stress of about 1 GPa, and aged them: it put a vacancy (neutral, and +2) or a proton at each O, or a hydride beside each metal atom, relaxed, undid that and relaxed again, and kept any form that was over 0.04 eV lower with no O–O or metal–metal bond. A wider search can still find lower ones. A sputtered or ALD film isn't made so, and its structure may differ.", "known_errors": "An initial-state shift can have the wrong sign beside a defect: in our first 450 or so defects, r²SCAN's hole added 0.4 to 1.0 eV at a hydroxyl, and took 0.3 to 1.0 eV from a metal with trapped electrons, 0.2 ± 0.1 from a hydride's metal and 0.1 ± 0.2 from an O beside a vacancy. Beside a charged defect that was alone, with no free carriers, the shifts would be roughly 0.2 eV higher for each positive charge and lower for each negative one, which can be 100% of them, and that isn't added. The few drawn atoms leave the zero of the shifts with a hole unsure by about 0.04 eV, or 8% of a shift of 0.5 eV. In five defects' cells, a cutoff of 600 eV or four k-points moved r²SCAN's shifts by at most 0.01 eV, or 2% of their mean size. Between gases, such shifts were within about 5% of those of PySCF with all electrons, though each metal had only two or three gases. No larger cell was tried, and no second code has repeated a film.", "lab_check": "Against hydroxyls' measured O 1s shifts in eight crystalline hydroxides and oxyhydroxides, r²SCAN's were 14% (0.16 eV) off on average, mostly too small, which passes our bar of 25%. LAK's and HSE06's were 12% off. In amorphous InGaZnO₄, ZnGa₂O₄ and ZnAl₂O₄, seven separations of O 1s from a metal's line, less the same in that metal's own oxide, were 92% (0.23 eV) off in r²SCAN, which misses that bar, though the sources themselves scatter by 0.1 to 0.3 eV. The shifts of metal–metal bonds in GaSe and InSe had the right sign and were 33% too small, but are too few for a test. No shift at a vacancy or a hydride was checked.", "series": "XPS shifts: single H atoms in oxygen vacancies in amorphous In–Zn oxide (In:Zn = 1:2)", "cell": {"name": "cell 1, site 154", "atoms_with_no_defect": "In24 Zn48 O84", "side_Å": 12.46, "film's_density_g/cm³": 6.17}, "charge": "−1", "hydrogen_is": "H on metal", "metals_about_the_vacant_site_in_the_perfect_film": "In2Zn2", "atoms_within_4_Å_of_the_defect_or_described_below,_by_their_numbers_in_this_cell,_xyz_in_Å": "the vacant site: -0.44 -0.36 0.27; H 155: 0.00 0.00 0.00; Zn 66: 1.05 -1.30 -0.32; O 92: -2.23 0.03 0.76; In 4: 0.88 0.92 1.50; Zn 38: -1.50 -1.93 1.05; In 14: -1.84 0.76 -1.29; O 114: 0.33 -2.44 1.09; O 99: -0.11 0.59 -2.57; O 85: 2.49 -0.51 0.71; O 139: 1.27 2.30 -0.38; O 95: 0.23 -0.12 3.26; O 72: 1.19 -1.89 -2.13; O 84: -0.55 2.49 1.76; Zn 24: -2.53 1.95 1.41; Zn 48: 1.46 1.88 -2.35; Zn 33: -0.48 -1.28 -3.11; O 115: -2.39 -0.99 -2.52; O 113: -3.16 -2.63 0.38; O 126: -1.65 -2.20 3.07; O 125: -1.66 2.90 -1.28; Zn 45: -3.91 -0.90 1.19; Zn 65: -1.93 -0.28 3.59; In 15: 0.48 -2.35 3.24; In 1: -0.23 3.86 0.06; Zn 54: -2.98 -2.61 -1.60; O 80: 2.59 1.93 2.34; In 22: -4.79 1.24 -1.06", "about_this_form": ["A wider search in r²SCAN has since found a lower form at this site and charge.", "In r²SCAN this form's highest filled level lies over the conduction edge or within 0.3 eV of it, so in a larger cell the band may take its electrons.", "Its H is bonded as at charge +1, and metals nearby trap the two further electrons. Except in Ga-rich films with no In, such forms nearly always lie over their site's form at +1 in HSE06, even with the Fermi level at the conduction edge."], "atoms": [{"line": "O 1s of atom 114", "is": "the most changed O within 4 Å", "neighbours_(and_how_many_O_each_metal_has)": "Zn at 1.91 Å (4 O), Zn at 1.95 Å (3 O), Zn at 1.98 Å (4 O), In at 2.15 Å (6 O)", "from_the_defect_Å": 2.37, "in_the_perfect_film": "Zn at 1.94 Å (4 O), Zn at 1.95 Å (4 O), Zn at 1.96 Å (4 O), In at 2.12 Å (6 O)", "moved_from_there_Å": 0.32, "initial-state_shift_in_r²SCAN_eV": 0.16, "of_which_the_change_from_the_perfect_film_eV": 0.34, "shift_with_the_hole_eV": {"r²SCAN": 0.36, "LAK": 0.34, "HSE06": 0.37}}, {"line": "Zn 2p of atom 66", "is": "the nearest metal to an H on metal", "neighbours": "O at 1.91, 1.94 and 1.95 Å; H at 1.70 Å; nearest metal In at 2.87 Å", "from_the_defect_Å": 1.7, "in_the_perfect_film": "O at 1.91, 1.94, 1.96 and 2.02 Å; nearest metal Zn at 2.80 Å", "moved_from_there_Å": 0.19, "initial-state_shift_in_r²SCAN_eV": 0.49, "of_which_the_change_from_the_perfect_film_eV": 0.53, "shift_with_the_hole_eV": {"r²SCAN": 0.2, "LAK": 0.12, "HSE06": 0.19}}, {"line": "In 3d of atom 22", "is": "a metal with a share of the trapped electrons", "neighbours": "O at 2.13, 2.14, 2.25 and 2.31 Å; nearest metal In at 3.00 Å", "from_the_defect_Å": 4.82, "in_the_perfect_film": "O at 2.07, 2.14, 2.15, 2.20, 2.25 and 2.60 Å; nearest metal Zn at 2.83 Å", "moved_from_there_Å": 0.43, "s_electrons_gained_in_r²SCAN": 0.14, "initial-state_shift_in_r²SCAN_eV": 0.22, "of_which_the_change_from_the_perfect_film_eV": 0.06, "shift_with_the_hole_eV": {"r²SCAN": -0.66, "LAK": -0.71, "HSE06": -0.81}}, {"line": "In 3d of atom 14", "is": "a metal with a share of the trapped electrons", "neighbours": "O at 2.14, 2.16, 2.21 and 2.21 Å; H at 2.37 Å; nearest metal In at 3.00 Å", "from_the_defect_Å": 2.37, "in_the_perfect_film": "O at 2.09, 2.09, 2.13, 2.13 and 2.18 Å; nearest metal Zn at 2.99 Å", "moved_from_there_Å": 0.39, "s_electrons_gained_in_r²SCAN": 0.06, "initial-state_shift_in_r²SCAN_eV": 0.41, "of_which_the_change_from_the_perfect_film_eV": 0.71, "shift_with_the_hole_eV": {"r²SCAN": -0.32, "LAK": -0.36, "HSE06": -0.44}}], "other_atoms_within_4_Å": {"columns": "the atom (and its neighbours), its distance from the defect in Å, its initial-state shift in r²SCAN, and the change in that from the perfect film, in eV", "rows": ["O 92 (InZn3, was In2Zn2) 1.89 0.09 0.15", "In 4 (5 O and 1 H, was 6 O) 1.97 0.25 0.38", "Zn 38 (4 O) 2.05 0.29 0.12", "O 99 (InZn3) 2.64 -0.16 0.12", "O 85 (InZn3) 2.64 -0.03 -0.10", "O 139 (In3Zn) 2.65 -0.04 0.04", "O 95 (In2Zn2) 3.07 0.18 0.11", "O 72 (InZn3) 3.09 0.61 0.07", "O 84 (In3Zn) 3.09 0.08 0.14", "Zn 24 (4 O, was 5 O) 3.31 0.18 0.18", "Zn 48 (5 O) 3.34 0.00 0.11", "Zn 33 (4 O) 3.39 0.16 0.02", "O 115 (InZn3) 3.46 0.14 0.04", "O 113 (Zn4) 3.54 0.17 -0.21", "O 126 (In2Zn2) 3.56 0.13 -0.02", "O 125 (In3Zn, was In2Zn) 3.57 -0.27 0.07", "Zn 45 (4 O) 3.63 0.03 0.06", "Zn 65 (5 O) 3.64 -0.06 -0.03", "In 15 (6 O) 3.69 0.06 0.12", "In 1 (6 O) 3.86 0.02 -0.09", "Zn 54 (4 O) 3.87 0.05 0.01", "O 80 (In2Zn) 3.99 -0.06 0.13"]}, "initial-state_shifts_in_r²SCAN_of_the_cell's_83_O": {"mean_change_from_the_perfect_film_of_the_13_within_4_Å_eV": 0.07, "greatest_eV": {"here": 0.62, "at_the_same_sites_in_the_perfect_film": 0.64}, "number_over_+0.8_eV": {"here": 0, "at_the_same_sites_in_the_perfect_film": 0}}, "rough_addition_to_the_shifts_beside_the_defect_if_it_were_alone,_with_no_background_or_free_carriers,_as_a_point_charge_in_the_film's_calculated_static_permittivity_eV": -0.19, "mean_seconds_for_one_hole_on_16_vCPUs,_with_the_last_two_starting_from_r²SCAN's_orbitals": {"the start in PBEsol": 290, "r²SCAN": 552, "LAK": 579, "HSE06": 2414}, "run_times": ["r²SCAN ground state, with core levels and field gradients, in VASP, 2 runs (156 atoms): 574 to 585 s each on 16 vCPUs (AMD EPYC).", "single points with a core hole in r²SCAN, then LAK, then HSE06, in VASP, 4 runs (156 atoms): 2,542 to 7,129 s each on 16 vCPUs (AMD EPYC, Intel Xeon).", "LAK ground state, with core levels and field gradients, in VASP (156 atoms): 544 s on 16 vCPUs (Intel Xeon).", "HSE06 ground state, with core levels and field gradients, in VASP (156 atoms): 3,068 s on 16 vCPUs (Intel Xeon)."]}